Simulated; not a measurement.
{"property": "binding of a point defect to a dislocation", "host": "BP", "host_structure": "zinc-blende", "dislocation": "30° Shockley partial", "burgers_vector": "1/6⟨112⟩, 1.85 Å long", "line": "⟨110⟩", "glide_plane": "{111}", "core": "B core", "form": "glide set, with its core atoms paired along the line", "defect": "O in place of P", "series": ["Substitutes for P, and its vacancy, at the 30° Shockley partial (B core) in BP, by defect", "O in place of P at the dislocations of BP, by dislocation"], "definition": "The defect's energy in the perfect crystal less that at its best place found at the core, each over the same cell without it, so that a positive value means attraction. The defect is defined by the atoms added and removed, and may take any shape. The main value has the Fermi level at the middle of each method's own gap, and on each side the charge that HSE06 makes stable there, among those found. The cores' own bands keep their filling.", "cell": "A periodic cell of 576 atoms, 12.8 Å long along the line, has two straight dislocations of opposite sign, joined by a ribbon of intrinsic stacking fault. Each lies 15 Å from the nearest other, and the cell was strained to cancel its mean stress, except along the line. The two cores are chemically unlike, and can carry opposite charges, which shifts each one's electrostatic potential. One dislocation takes the defect.", "method": "Plane-wave PAW DFT in our DFT code, at 0 K, with no vibrations or spin–orbit coupling. Every run has a cutoff of 330 eV (the middle of its fade, and below the program's default for many elements) and Gaussian smearing of 0.01 eV. r²SCAN relaxed the structures, at its own lattice. The values in HSE06 and a dielectric-dependent r²SCAN hybrid (11.4% exact exchange, which is 1/ε∞ in r²SCAN) are single points on those. Each supercell's energy follows our DFT code's search for lower electronic states, magnetic ones included. The reference is a perfect supercell of 576 atoms with the same length along the line. Forces are under 0.02 eV/Å, at the k-point (¼, ¼, ¼). Charged cells have Kumagai and Oba's correction, with r²SCAN's static permittivity (a mean of 8.8), and the two cells are aligned by the potential at the atoms farthest from the cores. A charge counts only where our own test finds its carriers bound to the defect, and not spread through the cell or along a core. A carrier that only a hybrid's own relaxation would trap is missed.", "search": "At the core the learned potential PET-MAD made 68 relaxations, from unlike sites and from random leaps. At each charge of the main search another learned potential relaxed 48 starts. DFT relaxed 17 structures: the lowest of those and some sites picked for their strain or bonding, and at other charges its own lowest and some with a bond opened. The perfect crystal was searched likewise, with 7 in DFT.", "known_errors": "This kind of calculation missed its small check against measurements. In Si, r²SCAN binds neutral O 44% and neutral B 90% more strongly than measured, and neutral Au 53% more weakly, though measurements average over sites. A weaker check of sites, mostly against images of nitride alloys, passed with 9 of 10: in eight cases in GaN, AlN and diamond (four from one experiment) r²SCAN puts the solute on the observed side of the core, as its size alone would, and in GaN it picks the dislocation that gathers more Al, but not the one that gathers more Mg. Binding energies in other hosts, and the charge levels, are unchecked. In 15 repeats, a cell with 1.8 times the atoms changed r²SCAN's binding by 0.025 eV (3%) on average, and by up to 0.08 eV (20%) for a charged dopant in GaAs. In 5, a longer line changed it by 0.016 eV (1%) on average. In 29 random cases, two searches from different seeds, one twice as wide and neither with exchanges of atoms, gave main values within 0.05 eV in 25. For a vacancy and an interstitial in SiC they differed by 0.6 and 0.7 eV (19 and 66%). In 6 cases the energy at some charge differed by over 0.1 eV, so the other charges and the levels are less sure. On 67 bindings in 14 semiconductors, r²SCAN in VASP differed by 0.024 eV (2%) on average, and at most by 0.18 eV (43%), for Cu in InP. That leaves out five in which VASP ended in another spin state, and those in which it gave no value. In 58 tests of r²SCAN, PBEsol and RPBE on small cells, these settings gave forces within 0.5% of those at 600 eV with the default cores.", "doubts": ["A charged defect's binding here includes the electrostatic potential of a charged line, which depends on the distance to the other core, and in a real crystal on its screening."], "charge": {"at_the_core": 1, "in_the_perfect_crystal": 0}, "binding_energy_eV": {"r²SCAN": 1.25, "HSE06": 1.43, "dielectric-dependent r²SCAN hybrid": 1.31}, "agreement": "All find attraction. They span 0.18 eV, or 14% of their mean size.", "by_charge": {"+1": {"r²SCAN at the core": "3 B at 1.57–1.63 Å, 0.0 μB", "r²SCAN in the perfect crystal": "3 B at 1.66–1.67 Å, 0.0 μB", "binding_eV": {"r²SCAN": 1.58, "HSE06": 1.66}}, "0": {"r²SCAN at the core": "3 B at 1.56–1.60 Å, 1.0 μB", "r²SCAN in the perfect crystal": "3 B at 1.64–1.65 Å, 1.0 μB", "binding_eV": {"r²SCAN": 1.36, "HSE06": 1.41}}, "−1": {"r²SCAN at the core": "2 B at 1.42–1.43 Å, 0.0 μB, but not stable while the clean core is neutral, so the core itself may hold these carriers", "r²SCAN in the perfect crystal": "2 B at 1.45 Å, 0.0 μB"}, "−3": {"r²SCAN at the core": "changes the other dislocation's bonds, probably by passing carriers to it", "r²SCAN in the perfect crystal": "leaves electrons in a band"}}, "charge_levels": {"about": "Transitions between the charges that count, in eV above the perfect crystal's valence edge, so with no shallow, hydrogen-like ones. HSE06 has only the charges that r²SCAN makes stable, or nearly so, in or near its gap, at the core or in the crystal. The core's are given only within the window in which the clean core stays neutral, as judged by the clean array's bands and by opening a bond to trap two carriers.", "r²SCAN": {"crystal's_gap": 1.42, "in_the_perfect_crystal": {"+1/0": 0.38, "0/−1": 1.21}, "window": [0.15, 1.15], "at_the_core": {"+1/0": 0.6}, "binding_eV_with_the_Fermi_level_at_the_window's_ends": [1.58, 1.36]}, "HSE06": {"crystal's_gap": 1.96, "in_the_perfect_crystal": {"+1/0": 0.75, "0/−1": 1.69}, "window": [0.16, 1.69], "at_the_core": {"+1/0": 1.0}, "binding_eV_with_the_Fermi_level_at_the_window's_ends": [1.66, 1.42]}}, "by_place": {"about": "r²SCAN's binding at each unlike place that it relaxed, with the charge +1 there and in the perfect crystal.", "columns": ["x from the core's middle (Å)", "y", "the clean site's volume (% over the crystal's)", "nearest atoms", "binding (eV)"], "rows": [[0.3, 2.4, -0.1, "3 B at 1.57–1.63 Å", 1.58], [1.9, -0.5, 11.2, "2 B at 1.46–1.47 Å", 1.34], [1.7, -0.4, 0.6, "3 B at 1.60–1.61 Å", 1.31], [-1.5, -0.4, -0.5, "3 B at 1.60–1.61 Å", 1.29], [-0.6, -3.2, 5.3, "2 B at 1.46–1.47 Å", 1.16], [1.5, -0.4, 11.2, "3 B at 1.54–1.60 Å", 1.03], [-0.6, 5.0, -3.7, "3 B at 1.60–1.64 Å", 0.87], [6.7, 7.5, 0.0, "3 B at 1.65–1.67 Å", 0.08, "between the dislocations"]]}, "structures_in_r²SCAN": {"about": "Of the main states. Atoms are given in Å from the guest, with z along the line, and at the core y normal to {111}. The crystal's nearest neighbours are 1.96 Å apart. A Löwdin charge depends on its basis, and suits only a comparison of the two places.", "clean_core": {"period_ang": 6.42, "in_6.42_ang_of_line": {"rings_of_3_4_5_or_7_atoms": {"5": 3}, "atoms_without_their_four_usual_neighbours": {"B bonded to 1 B and 3 P": 2}}, "shortest_and_longest_bonds_ang": {"B–P": [1.9, 2.07], "B–B": [1.89, 1.89]}, "least_and_greatest_bond_angle_deg": [88, 128]}, "at_the_core": {"ang_from_the_core's_middle": 2.4, "side": "the extra half-plane's (compressed)", "clean_site's_Voronoi_volume_percent_over_the_crystal's": -0.1, "clean_site's_neighbours": {"B": 4}, "electron's_potential_energy_at_the_clean_site_over_the_far_atoms'_eV": 0.5, "nearest_atoms": "3 B at 1.57–1.63 Å", "ang_off_its_site": 0.45, "host_atoms_that_moved_over_0.3_bonds": 0, "Lowdin_charge_e": -0.32, "moment_added_to_the_cell_muB": 0.0, "charge_correction_eV": 0.11, "atoms": ["O 0.00 0.00 0.00", "B -0.97 0.67 -1.03", "B 1.45 0.60 0.20", "B -0.10 -1.59 -0.32", "P -0.20 0.06 -2.74", "B -0.21 -1.78 -2.15", "P 2.53 -0.01 -1.37", "B -1.31 0.80 2.48", "P 1.49 -2.58 0.07", "P -2.85 -0.01 -0.91", "P 2.37 -0.01 1.84", "P -1.11 2.62 -1.07", "P 1.57 2.58 0.35", "P -1.76 -2.49 0.69", "B 1.62 0.69 -2.91", "B 2.30 -1.97 1.78", "B 2.50 -2.00 -1.49"]}, "in_the_perfect_crystal": {"nearest_atoms": "3 B at 1.64–1.65 Å", "ang_off_its_site": 0.45, "host_atoms_that_moved_over_0.3_bonds": 0, "Lowdin_charge_e": -0.34, "moment_added_to_the_cell_muB": 1.0, "guest's_Hirshfeld_moment_muB": 0.05, "relaxation_volume_from_the_cell's_pressure_ang3": -6.6, "atoms": ["O 0.00 0.00 0.00", "B 0.31 -1.61 0.00", "B -0.50 0.68 1.41", "B -0.50 0.69 -1.41", "B 2.54 0.90 0.00", "P -1.47 -2.46 0.00", "P -2.38 0.13 1.59", "P -2.38 0.13 -1.59", "P 1.32 -2.38 1.57", "P 1.32 -2.38 -1.57", "P -0.47 2.70 1.54", "P -0.47 2.70 -1.54", "P 0.43 0.14 3.12", "P 0.43 0.14 -3.13", "B -3.31 0.80 0.00", "B -2.39 -1.83 1.61", "B -2.39 -1.83 -1.61"]}}, "run_times": ["r²SCAN relaxation of the host alone in the dipole's cell, with a search for lower electronic states, in our DFT code (576 atoms): 23 s on one H100.", "a search of a defect's sites and shapes, with the learned potential PET-MAD, 2 runs (576 atoms): 335 to 457 s each on 16 vCPUs (AMD EPYC 9755).", "r²SCAN relaxation of the defect in the dipole's cell, with a search for lower electronic states, in our DFT code, 17 runs (576 atoms): 19 to 78 s each on one H100.", "relaxations with a learned potential, and not DFT, 8 runs (576 atoms): 5 to 11 s each on one shared H100.", "r²SCAN relaxation of the host after the guest has left, in the dipole's cell, with a search for lower electronic states, in our DFT code (576 atoms): 21 s on one H100.", "HSE06 single point of the defect in the dipole's cell, with a search for lower electronic states, in our DFT code, 3 runs (576 atoms): 34 to 37 s each on one H100.", "HSE06 single point of the host alone in the dipole's cell, with a search for lower electronic states, in our DFT code (576 atoms): 33 s on one H100.", "r²SCAN relaxation of carriers that the clean core traps, in the dipole's cell, with a search for lower electronic states, in our DFT code, 2 runs (576 atoms): 23 to 29 s each on one H100.", "dielectric-dependent r²SCAN hybrid single point of the defect in the dipole's cell, with a search for lower electronic states, in our DFT code (576 atoms): 42 s on one H100.", "dielectric-dependent r²SCAN hybrid single point of the host alone in the dipole's cell, with a search for lower electronic states, in our DFT code (576 atoms): 44 s on one H100.", "r²SCAN relaxation of the host alone in the perfect supercell, with a search for lower electronic states, in our DFT code (576 atoms): 20 s on one H100.", "r²SCAN relaxation of the defect in the perfect supercell, with a search for lower electronic states, in our DFT code, 7 runs (576 atoms): 19 to 69 s each on one H100.", "HSE06 single point of the defect in the perfect supercell, with a search for lower electronic states, in our DFT code, 3 runs (576 atoms): 34 to 37 s each on one H100.", "HSE06 single point of the host alone in the perfect supercell, with a search for lower electronic states, in our DFT code (576 atoms): 32 s on one H100.", "dielectric-dependent r²SCAN hybrid single point of the defect in the perfect supercell, with a search for lower electronic states, in our DFT code (576 atoms): 47 s on one H100.", "dielectric-dependent r²SCAN hybrid single point of the host alone in the perfect supercell, with a search for lower electronic states, in our DFT code (576 atoms): 41 s on one H100."]}